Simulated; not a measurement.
{"formula": "Zn2MoO4(TeO3)", "space_group": "P2_1", "property": "point defect", "of": {"defect": "Te on Mo's site"}, "method": {"name": "HSE06 supercell at one k-point, with the atoms held where r²SCAN left them after a search in PBEsol, and corrected for its size", "program": "VASP 6.6.1, with our DFT code for the band gap and the permittivities, and pydefect 0.10.1 for the correction"}, "notes": ["Charges from +2 to −2 were calculated, in a supercell of 66 atoms whose images lie 9.6 Å apart. There, at one mean-value k-point, away from Γ, VASP relaxed 18 defect structures with PBEsol, and then, with r²SCAN, the best at each charge that the defect held. A relaxation stops, often at its first step in the second functional, once it is predicted to gain under 4 meV more in the first or 8 meV in the second, and that gain is counted. One that runs out of steps may have up to 50 meV left. The size correction (after Kumagai and Oba) uses a static permittivity of 9.0 to 11.9 by axis.", "VASP then ran HSE06 on four of the defect's structures and on the perfect cell, with the atoms held. Those are the states that were stable in r²SCAN or might become so, and the hybrid hasn't tested any other charge. The valence-band top is the perfect cell's highest level, moved by r²SCAN's step from its k-point to the true top, and the gap of 4.8 eV is HSE06's by our DFT code. These values leave out spin–orbit coupling, which hardly changes the ground state's gap.", "An electron that might trap itself beside it wasn't sought. Only the nearest neighbours are listed, so longer bonds may be left out.", "In such a compound of Mo, HSE06's gap may be too wide as well as too narrow, and the levels' depths err with it.", "The remaining notes are on the crystal's structure and ground state.", "In a wide-gap oxide of Ti, V, Nb, Ta, Mo or W, the gap in r²SCAN is typically 0 to 15% below the measured edge of absorption, by our tests."], "caution": "Some of these results are doubtful; see the notes after them.", "values": {"host_band_gap_eV": 4.8, "stable_charges": null, "transition_levels": [{"charges": "+1/0", "above_valence_band_eV": null, "below_conduction_band_eV": null}, {"charges": "0/-2", "above_valence_band_eV": 3.16, "below_conduction_band_eV": 1.64}]}, "structure": {"cell": {"a": 5.163, "b": 8.43, "c": 7.267, "beta": 99.53}, "sites": [["Zn", "2a", 0.0233, 0, 0.2616], ["Zn", "2a", 0.4476, 0.176, 0.9859], ["Mo", "2a", 0.4227, 0.67, 0.4832], ["Te", "2a", 0.0141, 0.8886, 0.8574], ["O", "2a", 0.1882, 0.346, 0.954], ["O", "2a", 0.2057, 0.6972, 0.8689], ["O", "2a", 0.2212, 0.5204, 0.5522], ["O", "2a", 0.2454, 0.8484, 0.4473], ["O", "2a", 0.2522, 0.9891, 0.0487], ["O", "2a", 0.2872, 0.1935, 0.3453], ["O", "2a", 0.4966, 0.1096, 0.7337]], "relaxed_in": "r²SCAN", "starting_structure": "a measured one from the Crystallography Open Database"}, "ground_state": {"method": "r²SCAN", "program": "our DFT code", "energy_above_hull_meV_per_atom": 0, "magnetic_order": "none"}, "notes_on_the_results": {"notes": ["The study in r²SCAN has these doubts. A hole traps itself beside it by 0.75 eV, and in the perfect crystal by 0.62 eV, so the defect hardly binds it, and the energy and levels at a charge of +1 aren't counted. The hybrid ran only on its structures, so a level beside a charge of +1 isn't settled here either.", "As the Fermi level rises through the gap, the defect's charge seems to go from +1 to 0, then −2. (+1/0) isn't settled, and came out 0.54 eV above the valence-band top and 4.26 eV below the conduction-band bottom. (0/−2) lies 3.16 eV above the valence-band top and 1.64 eV below the conduction-band bottom. It takes more than one electron at once (negative U), and there the charge −1 lies 0.38 eV higher.", "Counting from the valence-band top, the study from r²SCAN's energies, in the same gap, has (+1/0) at 0.75 eV; (0/−2) at 3.02 eV. That study's energy at a charge of +1 isn't plain r²SCAN's, whose self-interaction tends to spread a carrier. The trapped hole's energy is taken from its orbital, as calculated in the same structure without that carrier. Not all of that study's levels are settled.", "At a charge of 0, it has 4 O at 1.82 Å, where Mo had 4 O at 1.76 to 1.79 Å. At a charge of +1, with one unpaired electron and 70% of the atoms' spin on two O and one Te, it has 4 O at 1.83 Å, where Mo had 4 O at 1.76 to 1.79 Å. At a charge of −2, it has 4 O at 1.86 to 2.26 Å, where Mo had 4 O at 1.76 to 1.79 Å, and lies 0.3 Å off the site, and one O atom has moved 1.0 Å off its site.", "At a charge of −2, HSE06 leaves a force of 1.0 eV/Å, net of any in the perfect cell, on an atom, so that state might gain up to some tenths of an eV by relaxing. With self-interaction taken out, the study in r²SCAN traps a hole 0.75 eV from the valence-band top, at a charge of +1. Methods can differ by half an eV or more on such a carrier, even on one structure."], "on_the_method": {"known_error": "This sort of defect wasn't checked systematically, but donors' levels deeper than 0.1 eV were 0.3 eV from measured ones on average, and anion vacancies' 0.5 eV."}}, "run_times": {"this_property": ["Our DFT code, r²SCAN single point (22 atoms, 36 k-points): 15 s on 4 vCPUs (AMD EPYC).", "Our DFT code, HSE06 single point with band energies (22 atoms, 20 k-points, bands at 1 k-point): 78 s on 16 vCPUs (AMD EPYC).", "Our DFT code, r²SCAN single point with band energies (22 atoms, 72 k-points, bands at 4 k-points): 12 s on 16 vCPUs (AMD EPYC).", "Our DFT code, r²SCAN DFPT Γ-point phonons, permittivity and Born charges with their ground state (22 atoms, 36 k-points, further k-points of its own for the field's response): 92 s on 16 vCPUs (AMD EPYC).", "pydefect, finite-size charge corrections, 26 runs: 2 to 5 s each on 4 vCPUs (AMD EPYC), summing to 66 s.", "Its runs, timed or not, include those on the perfect crystal, and the semilocal search for the defect's structures."]}}